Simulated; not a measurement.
{"formula": "Ti6MoGa", "space_group": "P-6m2", "property": "Bader charges", "method": {"name": "r²SCAN, with Bader's analysis of the density", "program": "our DFT code", "known_error": "In our tests on over 100 crystals, our DFT code's and VASP's mean charges of an element differed by 0.01 e in the median, and by about 0.3 e at most, in perchlorates, where our DFT code's match a calculation with all the electrons."}, "notes": ["Sites are numbered by element in the order of the structure's list, and are given only where an element's atoms differ by 0.05 e or more.", "A Bader charge is not an oxidation state: in a salt it's usually smaller, and in an alloy it also counts how the atoms share the space.", "Our own script averages the atoms' charges, and gives any maximum of the density on a bond between two like atoms of a non-metal or metalloid to those atoms.", "Electrons between the atoms, as in an electride, count as an atom's unless the density has a maximum there."], "values": {"mean_charges_e": {"Ti": 0.67, "Mo": -2.5, "Ga": -1.54}, "charges_of_unlike_sites_e": {"Ti1": 0.75, "Ti2": 0.6}, "mean_basin_volumes_Å3": {"Ti": 13.6, "Mo": 28.6, "Ga": 22.2}}, "structure": {"cell": {"a": 5.739, "c": 4.645}, "sites": [["Ti", "3j", 0.4962, 0.5038, 0], ["Ti", "3k", 0.8376, 0.1624, 0.5], ["Mo", "1a", 0, 0, 0], ["Ga", "1d", "1/3", "2/3", 0.5]], "relaxed_in": "r²SCAN", "starting_structure": "a calculated one from the Open Quantum Materials Database"}, "ground_state": {"method": "r²SCAN", "program": "our DFT code", "energy_above_hull_meV_per_atom": 130, "magnetic_order": "none"}, "run_times": {"this_property": ["Our DFT code, r²SCAN single point with Bader charges (8 atoms, 891 k-points, spin-polarised): 6.5 min on 4 vCPUs (Intel Xeon)."]}}